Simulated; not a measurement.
{"formula": "SrMnF6", "space_group": "P-31c", "property": "magnetic ordering temperature, exchange couplings and magnons", "method": {"name": "r²SCAN+U (U = 1.7 eV on Mn) fit to collinear orders' energies, with a classical Monte Carlo", "program": "The DFT code and UppASD 6.0.2", "known_error": "On oxides and fluorides with a U it was mostly too low, and came within a quarter of the measured ordering temperature for 7 of 9 in our first test but only 1 of 11 in a second, where it gave 0.1 to 2 times the measured one, and it was far too high for a ferromagnetic iodide."}, "notes": ["These values belong to the calculated collinear order, which may well not be the real one, and another order would have others.", "The couplings are from the energies of collinear orders, with the relaxed crystal held. 10 runs were made, in cells of up to 32 atoms. The k-meshes have 24 to 48 points.", "The model leaves out anisotropy, which can hold a collinear order against a small gain.", "The Curie–Weiss temperature is much rougher than an ordering temperature, and can have the wrong sign where couplings compete.", "A coupling's neighbours are the number of such pairs that an atom of its first site has, on average.", "With the same couplings, quantum spins S would have mean-field and Curie–Weiss temperatures (S + 1)/S times as large as these classical ones.", "With a U the couplings and magnons may still be too strong. Classical spins order too low, which can hide that in the temperature.", "The remaining notes are on the crystal's structure and ground state.", "In our tests on five chlorides and bromides, the gap in r²SCAN with a U was up to 1.5 eV too narrow. We have tested no fluoride, whose gap may be several eV too narrow.", "r²SCAN+U can choose the wrong magnetic order, or give one to a crystal that really has none."], "caution": "Some of these results are doubtful; see the notes after them.", "structure": {"cell": {"a": 5.219, "c": 9.823}, "sites": [["Sr", "2c", "1/3", "2/3", 0.25], ["Mn", "2b", 0, 0, 0], ["F", "12i", 0.0308, 0.2961, 0.6072]], "relaxed_in": "r²SCAN+U (U = 1.7 eV on Mn)", "starting_structure": "a calculated one from the Alexandria database"}, "values": {"neel_temperature_K": null, "mean_field_temperature_K": null, "curie_weiss_temperature_K": -0.94, "model_keeps_the_order": false, "magnon_bandwidth_meV": null, "mean_spins_with_what_they_induce_μB": {"Mn": 3.0}, "chief_couplings": [{"pair": "Mn–Mn", "distance_Å": 4.91, "neighbours": 2, "spins": "opposed", "J_meV": -0.14}, {"pair": "Mn–Mn", "distance_Å": 5.22, "neighbours": 6, "spins": "parallel", "J_meV": 0.0}, {"pair": "Mn–Mn", "distance_Å": 7.17, "neighbours": 6, "spins": "opposed", "J_meV": 0.01}]}, "ground_state": {"method": "r²SCAN+U", "program": "dft", "energy_above_hull_meV_per_atom": 31, "magnetic_order": "antiferromagnetic", "kind_of_order_is_decided_in_this_method": false}, "notes_on_the_results": {"notes": ["They are fitted to E = −Σ J e·e over pairs of unit vectors, so a positive J favours parallel spins. There are 3 couplings, out to 7.2 Å, which take in those of longer bonds. The fit has no separate term for one bond within that reach, at 7.17 Å, so its coupling is either missing or taken in by others. The fit misses the energies by 0.00 meV per spin, where those energies span 0.28 meV per spin.", "All of one atom's couplings add up to: Mn +0.24 meV. In such a sum each counts as positive where it favours this order. In the model, parallel spins lie 0.24 meV per spin above this order, with the structure held.", "Cooled in UppASD, the model ends in a spiral or canted state, 0.03 meV per spin below this order. That gain is 18.1% of the cooled state's energy. In that state the Mn–Mn pairs at 5.22 Å that are parallel in this order have a mean cosine of −0.50, and the Mn–Mn pairs at 7.17 Å that are opposed in this order have a mean cosine of +0.50.", "In a classical Monte Carlo (UppASD) the cooled state orders at 0.31 K, against 1.1 K in mean field. Since that state isn't the collinear order that was calculated, neither of its temperatures is given as a value.", "The remaining notes are on the crystal's structure and ground state.", "The crystal lies 31 meV per atom above another structure of this formula, one built by analogy with a form of SrCrF₆, in space group R-3m.", "The magnetic order is undecided, since the lowest states are too close to rank with confidence.", "The gap depends on the order: in r²SCAN+U and on the same k-points, another state, with a net moment of 3.0 μB per formula unit, has a gap that is 0.19 eV narrower."]}, "run_times": {"this_property": ["r²SCAN+U single point, 2 runs (16 atoms, 48 k-points, spin-polarised): 12 to 14 s each on 4 vCPUs (AMD EPYC).", "r²SCAN+U single point, 8 runs (32 atoms, spin-polarised): from 9 s to 16 s (both of those: 24 k-points) on 16 vCPUs, summing to 1.7 min.", "UppASD, classical Heisenberg Monte Carlo temperature scan with the model's ground state (2 spins and 14 couplings per cell, supercells of some thousands of spins): 30 s on 16 vCPUs (AMD EPYC).", "Together these used 37 vCPU-minutes."]}}